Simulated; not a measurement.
{"formula": "Na3TlIn2Br6", "space_group": "C2/m", "property": "refractive index and optical absorption", "method": {"name": "r²SCAN+rVV10 by independent particles, moved to HSE06's gap, without excitons, local fields, phonons or spin–orbit coupling", "program": "dft", "known_error": "In our tests on 54 crystals with direct gaps over 1.2 eV, it missed the refractive index measured below the gap by 3% on average, while Abbe numbers were about a quarter too high, and absorption near the edge was often only half the measured."}, "notes": ["If p, d or f levels of Tl form a band edge, spin–orbit coupling mixes them, which can brighten a weak or forbidden transition, though not one that parity forbids, and can shrink the spread between polarisations.", "The onsets share the error of HSE06's gap. In our tests on 150 semiconductors to which it gave 1 to 4 eV, HSE06 missed the measured gap by 0.3 eV on average, and was up to about 1 eV too narrow in ionic ones.", "In our tests on five halides of Tl or Pb, HSE06's gap with the coupling was 0.4 to 1.0 eV narrower than the measured one.", "Coordinates of k are in the reciprocal axes of the conventional cell.", "The remaining notes are on the crystal's structure and ground state.", "Without spin–orbit coupling, the gap in r²SCAN+rVV10 of a halide of Tl or Pb is typically about 10% too narrow."], "caution": "Some of these results are doubtful; see the notes after them.", "values": {"refractive_index_at_long_wavelengths": 2.03, "electronic_permittivity": 4.12, "refractive_index_at_589_nm": 2.12, "refractive_index_at_589_nm_by_polarisation": {"along b": 2.1, "at 51° from a": 2.1, "at 33° from c": 2.17}, "birefringence_at_long_wavelengths": 0.07, "birefringence_at_589_nm": 0.076, "abbe_number": 14, "onset_of_direct_absorption_at_1_per_μm_eV": 3.5, "onset_above_band_gap_eV": 0.52, "onset_of_direct_absorption_at_10_per_μm_eV": 3.81, "direct_absorption_at_589_nm_per_μm": 0, "efficiency_of_an_ideal_solar_cell_0.5_μm_thick_by_direct_absorption_percent": 1.1}, "structure": {"cell": {"a": 19.586, "b": 4.296, "c": 9.059, "beta": 107.56}, "sites": [["Na", "2a", 0, 0, 0], ["Na", "4i", 0.3339, 0, 0.6654], ["Tl", "2c", 0, 0, 0.5], ["In", "4i", 0.3325, 0, 0.1641], ["Br", "4i", 0.1586, 0, 0.1039], ["Br", "4i", 0.1748, 0, 0.5669], ["Br", "4i", 0.4934, 0, 0.7702]], "relaxed_in": "r²SCAN+rVV10", "starting_structure": "a calculated one from the Alexandria database"}, "ground_state": {"method": "r²SCAN+rVV10", "program": "dft", "energy_above_hull_meV_per_atom": 43, "magnetic_order": "none"}, "notes_on_the_results": {"notes": ["Every transition is moved up by 0.49 eV, which makes the least direct gap 3.27 eV, as in HSE06. The band gap in HSE06 is 2.98 eV, and without phonons nothing is absorbed between the two.", "The transition across r²SCAN+rVV10's least direct gap, at a point near k = (0.83, 0, 0.25), is weak: its Kane energy 2|p|²/m is 0.02 eV, as a mean over polarisations. The first transition at that point whose mean Kane energy is 1 eV or more lies 0.75 eV higher.", "Some polarisation reaches 1 per μm at 3.47 eV, and at 3.61 eV all of them do, a spread of 0.14 eV. The first polarisation lies at 29° from c and the last along b, 90° apart.", "Up to 10 eV, the mean ε₂, smoothed by 0.1 eV, has peaks of 7.1 at 5.7 eV, 5.3 at 7.0 eV and 3.9 at 8.8 eV.", "Sunlight (AM1.5G) offers 2.0 mA/cm² above the band gap of 2.98 eV, of which a film 500 nm thick on a mirror, with no reflection at its front, absorbs 0.5 by direct transitions. With only the radiative loss of a perfect absorber with that gap, a film's efficiency would be 1.1%.", "Spin–orbit coupling, which is left out, narrows the least direct gap by 0.08 eV, and may move the onsets by as much."]}, "run_times": {"this_property": ["HSE06 single point with band energies (12 atoms, 36 k-points, bands at 6 k-points): 27 s on 16 vCPUs (Intel Xeon).", "r²SCAN+rVV10 single point with independent-particle optics (12 atoms, 60 k-points, 118 bands, k·p interpolation between the k-points): 2.1 min on 4 vCPUs (Intel Xeon).", "r²SCAN+rVV10 single point with independent-particle optics (12 atoms, 60 k-points, 1 k-point for the optics, 27 empty bands): 60 s on 4 vCPUs (Intel Xeon).", "Together these used 20 vCPU-minutes."]}}